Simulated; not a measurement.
{"formula": "Ag2Al3", "space_group": "R-3m", "property": "plasma frequency and Fermi velocity", "method": {"name": "r²SCAN", "program": "The DFT code and BoltzTraP2 26.3.1", "known_error": "In our tests on 28 metals, its plasma frequencies missed the measured ones by 13% in the median and were mostly too high, most of all in the magnets Fe and FeSn, at 1.7 and 2.6 times the measured."}, "notes": ["BoltzTraP2 interpolated the bands from 1909 irreducible k-points. The sums over the Fermi surface are at 300 K, without spin–orbit coupling. The plasma frequency is Drude's, unscreened. All electrons are taken to have one mean free path λ, which isn't calculated. Correlations that make electrons heavier are left out."], "values": {"plasma_frequency_eV": 6.69, "rms_fermi_velocity_1e5_m_per_s": 9.93, "resistivity_times_mean_free_path_1e-16_ohm_m2": 11.9, "lowest_plasma_frequency_eV": 5.26, "highest_plasma_frequency_eV": 7.3, "resistivity_times_mean_free_path_along_best_axis_1e-16_ohm_m2": 10.3, "resistivity_times_mean_free_path_along_worst_axis_1e-16_ohm_m2": 17.4}, "structure": {"cell": {"a": 2.94, "c": 32.863}, "sites": [["Ag", "6c", 0, 0, 0.4003], ["Al", "3a", 0, 0, 0], ["Al", "6c", 0, 0, 0.1999]], "relaxed_in": "r²SCAN", "starting_structure": "a calculated one from the Alexandria database"}, "ground_state": {"method": "r²SCAN", "program": "dft", "energy_above_hull_meV_per_atom": 16, "magnetic_order": "none"}, "notes_on_the_results": {"notes": ["The plasma frequency is 7.30 eV in the ab plane and 5.26 along c, with a root mean square of 6.69. On their own k-mesh, these sums have 0.28 states per eV and atom at the Fermi level.", "The resistivity times λ is 10.3 × 10⁻¹⁶ Ω m² in the ab plane and 17.4 along c, with a harmonic mean of 11.9."]}, "run_times": {"this_property": ["r²SCAN single point with band energies, 5 runs (5 atoms, 675 k-points): from 10 s (bands at 111 k-points) to 17 s (bands at 320 k-points) on 4 vCPUs (AMD EPYC), summing to 64 s.", "r²SCAN single point with band energies, 2 runs (5 atoms, 675 k-points): 7 s (bands at 765 k-points) and 12 s (bands at 1,909 k-points) on 16 vCPUs (AMD EPYC).", "BoltzTraP2, band interpolation and Boltzmann transport, 4 runs (5 atoms): from 10 s (3 bands, 111 irreducible k-points) to 29 s (4 bands, 1,909 irreducible k-points) on 4 vCPUs (AMD EPYC), summing to 62 s.", "Together these used 13 vCPU-minutes."]}}